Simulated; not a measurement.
{"fragment": "BH3", "formula": "BH3", "face": "Cu(111)", "about": "Part of a network of reactions for the thermal atomic layer deposition of Cu on itself. The slab was cut from the crystal at rev-vdW-DF2's lattice (a = 3.608 Å), and is 6.2 Å thick, with its lowest 50% of atoms held. In rev-vdW-DF2's tests of this slab with Cl, CO and an adatom, a finer k-mesh than the energies' moved an energy of adsorption by up to 0.02 eV (1.4%), a wider cell (where the site was the same) by 0.03 eV (2.2%), and more held layers by 0.04 eV (3.0%), where the percentages are of those energies' mean size.", "method": "Plane-wave PAW DFT. rev-vdW-DF2 made the structures and vibrations, from starts that learned potentials proposed, and r²SCAN+rVV10, optB88-vdW and RPBE are single points on those structures. optB88-vdW is close kin to rev-vdW-DF2, so their agreement shows little, and RPBE has no dispersion, so it binds large fragments too weakly. A star marks what is adsorbed. Each fragment is alone in its cell on a clean face, where a film that grows is crowded and rough. Energies are electronic, with no zero-point energy unless they say so. The slab is Cu64, with its lowest 32 atoms held, in a cell of 0.90 nm² by 22.5 Å, with a dipole correction. Its k-mesh is 2×2 shifted for structures and 4×4 shifted for energies, which are extrapolated from a Gaussian smearing of 0.2 eV. Each energy had a search for lower electronic states. rev-vdW-DF2's also tested for a magnet, and the other methods have spin only where it found one. Free molecules and solids were relaxed in rev-vdW-DF2 too, in cells and meshes of their own, and each method has one cutoff for them and the slab. Atoms count as bonded within 1.22 times the sum of their covalent radii plus 0.1 Å, and hollows of different stacking aren't told apart. Wavenumbers are with the slab held still, so by the reduced mass the stretch of a bond to one of its atoms is too low, by up to about half where that atom is much the lighter.", "search": "The learned potential PET-MAD relaxed 32 starts, which were made by docking it at random sites. It then tried 16 changes to the lowest. Another learned potential relaxed 96 more starts. DFT relaxed 2 of the proposed structures.", "known_errors": ["Against 9 binding energies of H, O and small molecules on Ru, Rh and Ir, derived from measurements, the mean absolute error was 0.33 eV (29% of the mean size) in rev-vdW-DF2, 0.49 (43%) in r²SCAN+rVV10, 0.33 (29%) in optB88-vdW and 0.29 (25%) in RPBE. In rev-vdW-DF2, all of them were too strong. RPBE's error is mostly that of NH₃ and two alkanes, which it binds too weakly or not at all. In rev-vdW-DF2, 7 differences between them of over 0.2 eV (0.61 on average) were 25% off, and 100% had the right sign. So rev-vdW-DF2 missed our pass mark (0.2 eV and 25%, with differences under 50% off and 85% right in sign). Trends between faces are barely tested. No measured case had a halogen, a precursor or a large ligand, or was on Mo or a compound.", "A random 75 early fragments were searched again, about three times as hard and from another seed. In rev-vdW-DF2 that found a state over 0.1 eV lower (3% of a mean formation energy) in 6 of them, by at most 0.8 eV. The larger ones among them had had about 50 to 65 starts on PET-MAD, where later ones have 112."], "adsorption_energy_eV": {"reaction": "BH3(g) → BH3*", "rev-vdW-DF2": -1.43, "r²SCAN+rVV10": -1.79, "optB88-vdW": -1.28, "RPBE": -0.85, "range": "0.94 eV, 70% of their mean size (0.51 eV without RPBE)", "signs": "agree"}, "desorption": {"about": "Whole, by detailed balance with an ideal gas, assuming that every collision sticks with no barrier, on 15 sites a nm². It may react sooner. The adsorbate's atoms vibrate harmonically on a rigid slab, with imaginary modes and those under 50 cm⁻¹ raised to that, which understates the entropy of what is loosely bound.", "°C": [200, 300, 400], "rev-vdW-DF2_zero_point_change_on_adsorbing_eV": 0.04, "free_energy_of_adsorption_at_10_Pa_eV": {"rev-vdW-DF2": [-0.27, -0.04, 0.2], "r²SCAN+rVV10": [-0.63, -0.39, -0.16], "optB88-vdW": [-0.13, 0.11, 0.34], "RPBE": [0.3, 0.54, 0.77]}, "log10_rate_constant_per_s": {"rev-vdW-DF2": [1.4, 4.0, 5.8], "r²SCAN+rVV10": [-2.4, 0.8, 3.1], "optB88-vdW": [3.0, 5.3, 6.8], "RPBE": [7.5, 9.0, 10.1], "range": [9.9, 8.2, 7.0], "range_without_RPBE": [5.4, 4.5, 3.7]}}, "in_rev-vdW-DF2": {"bonded": "B to 3 Cu", "bonds_to_the_slab_Å": {"B1–Cu(s)": [2.13, 2.14, 2.14]}, "own_bonds_Å": {"B1–H2": 1.25, "B1–H3": 1.24, "B1–H4": 1.25}, "bader_charge_e": -0.35, "bader_charges_e": {"B1": 1.2, "H2": -0.52, "H3": -0.52, "H4": -0.52}, "work_function_eV": {"clean": 5.02, "with_it": 5.01}, "d_band_centre_of_the_bonded_atoms_when_clean_eV": -2.44, "largest_move_of_a_slab_atom_Å": 0.09, "wavenumbers_cm-1": "276 279 378 412 482 489 985 993 1015 2161 2211 2225", "structure_Å": "B1 0.00 0.00 1.56; H2 0.00 -1.20 1.91; H3 -1.03 0.59 1.93; H4 1.04 0.59 1.91; Cu(s) 0.00 -1.52 0.06; Cu(s) -1.32 0.76 0.06; Cu(s) 1.31 0.76 0.06"}, "run_times": ["a search for a fragment's poses with the learned potential PET-MAD (68 atoms): 150 s on 16 vCPUs (Intel Xeon).", "relaxations with a learned potential, and not DFT (68 atoms): 8 s on one shared H100.", "rev-vdW-DF2 relaxation of a slab, 3 runs (64 to 68 atoms): 33 to 148 s each on 16 vCPUs (AMD EPYC, Intel Xeon).", "rev-vdW-DF2 single point on a slab, with a search for lower electronic states, 3 runs (64 to 68 atoms): 61 to 339 s each on 16 vCPUs (AMD EPYC, Intel Xeon).", "r²SCAN+rVV10 single point on a slab, with a search for lower electronic states, 2 runs (64 to 68 atoms): 156 to 220 s each on 16 vCPUs (AMD EPYC, Intel Xeon).", "optB88-vdW single point on a slab, with a search for lower electronic states, 2 runs (64 to 68 atoms): 50 to 51 s each on 16 vCPUs (AMD EPYC).", "RPBE single point on a slab, with a search for lower electronic states, 2 runs (64 to 68 atoms): 42 to 57 s each on 16 vCPUs (AMD EPYC).", "rev-vdW-DF2 force constants of an adsorbate by finite differences in the DFT code (68 atoms): 274 s on 16 vCPUs (AMD EPYC)."]}